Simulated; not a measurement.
{"formula": "In(SeH)Se", "space_group": "Pc", "property": "effective masses", "method": {"name": "r²SCAN+rVV10 without spin–orbit coupling or phonons, as the bare bands' conductivity masses, averaged over each edge's carriers at 300 K", "program": "The DFT code and BoltzTraP2 26.3.1", "known_error": "In our tests against HSE06 with spin–orbit coupling, r²SCAN's mean masses were 8% off for the electrons of 12 semiconductors and 13% off for the holes of nine, which were mostly too light."}, "notes": ["The layers lie in the bc plane.", "A carrier's mass is the harmonic mean over directions.", "The distance to the next band is the least at one k-point, among the states within 0.1 eV of the edge."], "caution": "The crystal's structure or ground state is in some doubt; see the notes after the results.", "values": {"electron_mass_mₑ": 0.19, "electron_masses_by_direction_mₑ": {"at 15° from the normal to the ab plane": 0.18, "along b": 0.19, "at 15° from a": 0.21}, "electron_mass_within_layers_mₑ": 0.18, "electron_density_of_states_mass_mₑ": 0.18, "effective_density_of_conduction_states_at_300_K_per_cm3": 2e+18, "conduction_bottom_at": "Γ", "distance_to_the_next_conduction_band_eV": 1.26, "hole_mass_mₑ": 0.99, "hole_masses_by_direction_mₑ": {"along c": 0.58, "along b": 0.87, "normal to the bc plane": 5.5}, "hole_mass_within_layers_mₑ": 0.7, "hole_density_of_states_mass_mₑ": 1.3, "effective_density_of_valence_states_at_300_K_per_cm3": 3.6e+19, "valence_top_at": "Γ", "distance_to_the_next_valence_band_eV": 0.33}, "structure": {"cell": {"a": 6.872, "b": 4.063, "c": 6.962, "beta": 90.98}, "sites": [["In", "2a", 0, 0.2402, 0], ["H", "2a", 0.3683, 0.437, 0.1829], ["Se", "2a", 0.3665, 0.2017, 0.0201], ["Se", "2a", 0.8222, 0.2582, 0.3319]], "relaxed_in": "r²SCAN+rVV10", "starting_structure": "a calculated one from the Open Quantum Materials Database"}, "ground_state": {"method": "r²SCAN+rVV10", "program": "dft", "energy_above_hull_meV_per_atom": 4, "magnetic_order": "none"}, "notes_on_the_results": {"notes": ["The remaining notes are on the crystal's structure and ground state.", "At its size, the gap in r²SCAN+rVV10 is typically 20 to 40% too narrow, by our tests, and can be under half the real one."]}, "run_times": {"this_property": ["r²SCAN+rVV10 single point with band energies, 6 runs (8 atoms, 128 k-points): from 12 s to 26 s (both of those: bands at 320 k-points) on 16 vCPUs, summing to 1.8 min.", "BoltzTraP2, band interpolation and Boltzmann transport (8 atoms, 3 bands, 578 irreducible k-points): 28 s on 4 vCPUs (AMD EPYC).", "Together these used 31 vCPU-minutes."]}}